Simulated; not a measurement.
{"formula": "CuFe2S4", "space_group": "R3m", "property": "Bader charges", "method": {"name": "r²SCAN, with Bader's analysis of the density", "program": "our DFT code", "known_error": "In our tests on over 100 crystals, our DFT code's and VASP's mean charges of an element differed by 0.01 e in the median, and by about 0.3 e at most, in perchlorates, where our DFT code's match a calculation with all the electrons."}, "notes": ["A Bader charge is not an oxidation state: in a salt it's usually smaller, and in an alloy it also counts how the atoms share the space.", "Our own script averages the atoms' charges, and gives any maximum of the density on a bond between two like atoms of a non-metal or metalloid to those atoms.", "The remaining notes are on the crystal's structure and ground state.", "r²SCAN's large moments can open a gap in a chalcogenide or pnictide of Fe, Co or Ni that is really a metal, as FeSe is, though a real gap may also be over twice as wide.", "r²SCAN can choose the wrong magnetic order, or give one to a crystal that really has none."], "structure": {"cell": {"a": 6.756, "c": 16.516}, "sites": [["Cu", "3a", 0, 0, 0], ["Cu", "3a", 0, 0, 0.2498], ["Fe", "3a", 0, 0, 0.6143], ["Fe", "9b", 0.166, 0.834, 0.4578], ["S", "3a", 0, 0, 0.3841], ["S", "3a", 0, 0, 0.8641], ["S", "9b", 0.15, 0.85, 0.7077], ["S", "9b", 0.1768, 0.8232, 0.2008]], "relaxed_in": "r²SCAN", "starting_structure": "a calculated one from the Alexandria database"}, "values": {"mean_charges_e": {"Cu": 0.59, "Fe": 1.03, "S": -0.67}, "mean_basin_volumes_Å3": {"Cu": 13.1, "Fe": 9.1, "S": 19.4}}, "ground_state": {"method": "r²SCAN", "program": "our DFT code", "energy_above_hull_meV_per_atom": 88, "magnetic_order": "antiferromagnetic"}, "notes_on_the_results": {"notes": ["The remaining notes are on the crystal's structure and ground state.", "The crystal's relaxation began in space group Fd-3m with 14 atoms in the primitive cell, and didn't keep that symmetry.", "Against the structure on which the magnetic orders were first compared, the lowest one's relaxation shifts atoms by up to 0.13 Å."]}, "run_times": {"this_property": ["Our DFT code, r²SCAN single point with Bader charges (28 atoms, 256 k-points, spin-polarised): 1.7 min on 16 vCPUs (AMD EPYC)."]}}